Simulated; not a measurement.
{"formula": "EuFe4P12", "space_group": "Im-3", "property": "electric field gradients and quadrupole couplings", "method": {"name": "r²SCAN", "program": "dft", "known_error": "In our tests on 74 crystals, none a known magnet or with a U, 83 quadrupole couplings lay typically 10% from the measured ones, but small ones can be far off, and in four salts with nearly degenerate d orbitals Fe's Mössbauer splittings were mostly 1.6 to 3 times too large."}, "notes": ["The gradients are for atoms at rest. Vzz is the tensor's principal value of largest size.", "Spin–orbit coupling is left out, which can move the gradients at and beside Eu. In our tests it moved some heavy elements' by next to nothing, and Bi's in Bi₂Se₃ by over half.", "The gradients are those of the magnetic state, whose order, uneven filling of the orbitals or slight distortion can give a site a gradient or an asymmetry that the structure's symmetry forbids. Where it makes a site's atoms differ, the largest is given.", "The remaining notes are on the crystal's structure and ground state.", "r²SCAN puts Eu's filled 4f levels too high, which narrows the gap of a compound of divalent Eu or closes it, and its volume can be 5% too small.", "r²SCAN can give a metal moments that are too large, or that the real one lacks, and can choose the wrong order."], "caution": "Some of these results are doubtful; see the notes after them.", "structure": {"cell": {"a": 7.79}, "sites": [["Eu", "2a", 0, 0, 0], ["Fe", "8c", 0.25, 0.25, 0.25], ["P", "24g", 0, 0.1496, 0.3527]], "relaxed_in": "r²SCAN", "starting_structure": "a calculated one from the Materials Project"}, "values": {"sites": {"Eu": {"Vzz_1e21_V_per_m2": 0.0}, "Fe": {"Vzz_1e21_V_per_m2": 4.01, "asymmetry": 0.0, "Vzz_axis": "along ⟨111⟩"}, "P": {"Vzz_1e21_V_per_m2": -5.56, "asymmetry": 0.68}}}, "ground_state": {"method": "r²SCAN", "program": "dft", "energy_above_hull_meV_per_atom": 0, "magnetic_order": "ferrimagnetic"}, "notes_on_the_results": {"notes": ["Among the atoms of Fe, Vzz lies along 4 different directions.", "By Löwdin's projections, Fe's d orbitals hold 7.07 electrons, and dxy + dx²−y² − (dxz + dyz)/2 − dz² is +0.06, with z along the axis of Vzz. These counts move charge from anions to cations, so they compare only between sites with like neighbours, and to about 0.03 electron. A positive imbalance makes Vzz more positive, but uneven p orbitals, which aren't counted, often outweigh it.", "At P, a coarser mesh of k-points may change the gradient by up to a quarter, or by 0.04 × 10²¹ V/m² where it is small."]}, "run_times": {"this_property": ["r²SCAN single point with electric field gradients, 2 runs (17 atoms, spin-polarised): 24 s (8×8×8 k-mesh) and 41 s (864 k-points) on 16 vCPUs (AMD EPYC).", "r²SCAN single point (17 atoms, 8×8×8 k-mesh, spin-polarised): 30 s on 16 vCPUs (AMD EPYC).", "Together these used 25 vCPU-minutes."]}}